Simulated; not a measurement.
{"material": "amorphous Sn₆₅Ga₃₅ oxide", "nominal_atomic_percent": {"Ga": 12.39, "O": 64.6, "Sn": 23.01}, "how_its_cells_were_made": "The learned potential PET-MAD-S 1.6 cooled 6 melts of about 98 atoms (starting temperature 3300 to 3900 K) at 74 to 86 K/ps, with its pressure corrected to DFT's, to 45% of their starting temperature, and then to 300 K in a few ps. VASP, in r²SCAN+rVV10 without spin, then relaxed each glass's atoms and volume at 0 K. Springs kept the hot anions from pairing. So fast a quench leaves more disorder than a real glass has, and the composition may really crystallise or unmix.", "cell": "Number 3 of 6. One cell's values scatter about the glass's.", "atoms_in_the_cell": {"Ga": 12, "O": 62, "Sn": 22}, "structure": {"method": "A learned potential's quench, last relaxed in r²SCAN+rVV10 by our DFT code.", "cubic_cell_side_angstrom": 10.513, "positions_angstrom": {"Ga": [[9.55, 1.65, 8.91], [2.61, 3.63, 4.65], [4.25, 10.07, 1.86], [3.83, 2.05, 9.52], [9.4, 1.79, 1.93], [9.08, 1.93, 5.43], [4.19, 6.18, 2.8], [8.77, 7.33, 2.57], [6.5, 7.31, 7.59], [8.15, 5.37, 4.99], [5.34, 3.89, 4.88], [3.81, 3.74, 7.23]], "O": [[5.56, 5.47, 1.71], [4.2, 8.82, 5.43], [8.04, 5.72, 3.19], [4.79, 6.87, 7.37], [2.74, 6.89, 3.91], [7.15, 7.97, 9.2], [7.25, 8.29, 6.16], [5.49, 1.51, 9.11], [7.33, 5.0, 0.02], [2.8, 9.77, 2.94], [8.78, 0.01, 5.85], [5.41, 8.64, 2.43], [2.99, 7.01, 1.49], [1.54, 9.08, 0.63], [9.95, 2.24, 7.22], [10.17, 5.33, 0.24], [8.07, 2.89, 9.15], [2.64, 8.69, 8.29], [4.9, 6.97, 10.11], [9.3, 0.94, 0.27], [2.27, 0.16, 5.8], [6.64, 4.84, 5.86], [0.59, 1.03, 2.08], [9.21, 3.93, 5.48], [7.26, 2.34, 1.35], [8.0, 7.48, 0.97], [0.08, 5.21, 8.01], [5.53, 9.81, 7.62], [4.78, 1.25, 2.34], [4.51, 2.59, 5.92], [0.34, 1.6, 5.01], [6.81, 10.33, 1.03], [1.06, 4.6, 4.08], [7.79, 5.79, 7.98], [2.02, 6.38, 9.4], [8.56, 1.33, 3.53], [2.85, 1.34, 0.48], [2.54, 2.12, 3.57], [6.5, 3.26, 3.58], [8.04, 0.32, 8.58], [2.97, 3.73, 8.89], [6.2, 0.05, 4.66], [9.96, 7.81, 9.23], [7.33, 2.17, 6.33], [1.79, 6.45, 6.45], [0.52, 0.31, 8.7], [0.52, 2.6, 9.82], [3.79, 4.88, 5.71], [0.05, 6.85, 2.48], [4.6, 3.33, 0.4], [1.83, 3.38, 6.39], [8.11, 8.52, 3.75], [9.52, 6.54, 5.44], [3.05, 1.18, 8.0], [9.32, 3.64, 2.21], [3.91, 4.25, 3.31], [5.33, 6.66, 4.3], [4.39, 9.42, 0.13], [1.93, 4.15, 1.19], [5.43, 4.22, 8.31], [0.38, 9.16, 3.84], [0.28, 8.82, 6.68]], "Sn": [[0.39, 4.96, 6.03], [6.27, 8.46, 0.43], [7.12, 1.23, 10.13], [9.39, 8.66, 5.38], [7.06, 0.2, 6.83], [6.63, 1.25, 3.07], [7.28, 3.83, 7.58], [0.35, 4.88, 2.17], [3.06, 7.92, 10.17], [3.39, 2.81, 1.89], [8.66, 6.46, 9.75], [1.68, 8.09, 2.64], [7.28, 4.31, 1.96], [1.17, 4.48, 9.61], [1.43, 0.43, 3.88], [5.3, 5.04, 10.17], [0.9, 7.46, 7.97], [3.67, 6.88, 5.73], [3.67, 9.97, 7.06], [1.22, 1.41, 7.0], [6.06, 8.55, 4.41], [0.98, 0.52, 0.13]]}}, "density": {"method": "The volume that VASP's r²SCAN+rVV10 gave after the learned potential's quench.", "known_error": "It was 4% from the measured density (root mean square) in 45 oxide glasses and dense films.", "g_per_cm3": 6.35}, "thermal_conductivity": {"method": "Calculated by the harmonic theory of Allen and Feldman, in r²SCAN+rVV10 without spin, by our plane-wave PAW DFT code. That relaxed the cell's atoms again at its volume, to 0.003 eV/Å, and found its force constants by perturbation theory, at 500 eV and Γ. They were interpolated to 4×4×4 wavevectors, with the long-ranged forces of the Born charges. A mode's diffusivity sums its couplings to the others by the heat flux, and we gave that sum's delta function a Gaussian's standard deviation of 1.2 meV, which is four spacings of the lower half of the modes. The modes have Bose–Einstein statistics, and the structure is frozen at every temperature. Anharmonicity, the long free paths of sound waves, any electrons' heat and a film's interfaces are left out.", "known_error": "It usually reads low, and it failed its check on films. For about 55 bulk oxide glasses at room temperature, it gave a median 0.8 of the measured value, and 0.65 to 1.1 for eight in ten. About a quarter of those were measured as diffusivities, which we multiplied by our own heat capacities. For 19 oxide and nitride films the median was 0.8 too, but that range was 0.5 to 1.6, and it predicted the changes between one laboratory's films no better than assuming none. In–Zn and In–Ga–Zn oxides read 0.45 to 0.75, and no oxide of Hf or Zr could be checked. Other temperatures are nearly unchecked, and the cold values can be much lower still, as Si₃N₄'s was at 100 K.", "at_300_k_w_per_m_k": 0.87, "along_x_y_and_z_at_300_k_w_per_m_k": [0.874, 0.809, 0.927], "by_temperature_w_per_m_k": {"100 K": 0.456, "150 K": 0.621, "200 K": 0.734, "250 K": 0.814, "300 K": 0.87, "400 K": 0.939, "500 K": 0.977, "600 K": 1.0}}, "dielectric_response": {"method": "Perturbation theory in r²SCAN+rVV10 by our DFT code, on a shifted 2×2×2 mesh, with the ions' part from the harmonic modes at Γ. One soft mode can dominate that part in a cell.", "known_error": "These weren't themselves checked against measurements. In 356 oxide cells both constants were a median 2% above those of a method in VASP, whose static constant erred by about 25% against measured oxides. That one was 1.6 to 1.8 times too high for five of nine films with much La or Zr, and only 0.4 to 0.6 of the four highest measured constants, those of Nb₂O₅, SrTa₂O₆, LaLuO₃ and a bismuth borate.", "electronic_dielectric_constant": 4.21, "static_dielectric_constant": 15.3, "mean_born_charges_e": {"Ga": 3.07, "O": -2.07, "Sn": 4.15}}, "run_times": ["r²SCAN+rVV10 relaxation, perturbation theory with a field and Allen–Feldman sums in our DFT code (96 atoms): 575 s on 16 vCPUs (AMD EPYC)."]}